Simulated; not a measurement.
{"formula": "Rb2Zn3S4", "space_group": "Ibam", "property": "spin–orbit splittings at the band edges", "method": {"name": "r²SCAN with spin–orbit coupling", "program": "dft", "known_error": "In our tests on 11 semiconductors with no atom heavier than tellurium, r²SCAN's split-off energies were typically 5% under the measured ones (in Carrier and Wei, arXiv:cond-mat/0403409), while its gaps are usually too narrow, and its spin splittings have had only one test against measurement (Sakano et al., arXiv:1205.3005)."}, "notes": ["The bands, and so the gap, were made self-consistent with spin–orbit coupling, with no atom moved.", "The crystal has an inversion, which with time reversal keeps every level twofold, so no band's spins are split.", "The remaining notes are on the crystal's structure and ground state.", "The gap in r²SCAN is typically 20 to 30% too narrow, by our tests."], "values": {"r²SCAN_gap_without_the_coupling_eV": 3.29, "r²SCAN_gap_with_the_coupling_eV": 3.27, "valence_top_at": "Γ", "conduction_bottom_at": "Γ", "valence_split_off_energy_eV": 0.065, "valence_spin_splitting_meV": 0, "valence_spin_splitting_coefficient_α_eV_Å": 0, "conduction_spin_splitting_meV": 0, "conduction_spin_splitting_coefficient_α_eV_Å": 0}, "structure": {"cell": {"a": 5.747, "b": 11.108, "c": 13.54}, "sites": [["Rb", "8j", 0.2337, 0.379, 0], ["Zn", "4a", 0, 0, 0.25], ["Zn", "8g", 0, 0.2754, 0.25], ["S", "16k", 0.2218, 0.1326, 0.1517]], "relaxed_in": "r²SCAN", "starting_structure": "a calculated one from the Materials Project"}, "ground_state": {"method": "r²SCAN", "program": "dft", "energy_above_hull_meV_per_atom": 0, "magnetic_order": "none"}, "notes_on_the_results": {"notes": ["Without the coupling, the valence edge at Γ has three levels within 50 meV. With it, the second pair of levels there lies 28 meV lower than the first, and the third 89 meV lower. That fits one threefold level which the crystal field has split, with a split-off energy of 65 meV, though the levels' orbitals weren't examined.", "Without the coupling, the conduction edge isn't a threefold level that lies clear of the other bands, so it gets no split-off energy."]}, "run_times": {"this_property": ["r²SCAN+SOC single point with band energies (18 atoms, 24 k-points, with a search for the band edges over many further k-points): 18 s on 16 vCPUs (AMD EPYC)."]}}